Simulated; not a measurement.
{"material": "amorphous Hf₄₄Zr₃₂Al₁₆Ta₈ oxide", "nominal_atomic_percent": {"Al": 5.41, "Hf": 14.86, "O": 66.22, "Ta": 2.7, "Zr": 10.81}, "how_its_cells_were_made": "The learned potential PET-MAD-S 1.6 cooled 6 melts of about 100 atoms (starting temperature 4100 to 4400 K) at 90 to 280 K/ps, with its pressure corrected to DFT's, to 45% of their starting temperature, and then to 300 K in a few ps. VASP, in r²SCAN+rVV10 without spin, then relaxed each glass's atoms and volume at 0 K. Springs kept the hot anions from pairing. So fast a quench leaves more disorder than a real glass has, and the composition may really crystallise or unmix.", "cell": "Number 2 of 6. One cell's values scatter about the glass's.", "atoms_in_the_cell": {"Al": 6, "Hf": 15, "O": 66, "Ta": 2, "Zr": 11}, "structure": {"method": "A learned potential's quench, last relaxed in r²SCAN+rVV10 by our DFT code.", "cubic_cell_side_angstrom": 10.7, "positions_angstrom": {"Al": [[1.61, 1.68, 3.89], [5.3, 8.53, 2.0], [0.86, 8.51, 0.75], [7.34, 7.13, 3.39], [3.27, 6.22, 2.7], [2.65, 10.1, 6.87]], "Hf": [[6.33, 5.09, 1.47], [2.73, 9.64, 3.12], [0.4, 9.21, 8.58], [3.96, 2.97, 1.69], [6.36, 0.46, 3.01], [8.93, 3.93, 7.29], [10.65, 6.85, 3.48], [8.54, 7.7, 6.84], [8.49, 3.84, 3.8], [0.29, 1.81, 7.73], [4.47, 1.77, 5.36], [3.29, 6.99, 6.88], [1.19, 5.56, 0.05], [6.57, 1.95, 8.88], [8.7, 7.31, 10.13]], "O": [[2.82, 6.65, 1.02], [2.43, 2.81, 5.0], [5.24, 0.3, 9.43], [7.64, 0.1, 8.65], [7.93, 1.96, 10.46], [7.68, 5.64, 0.05], [2.66, 4.02, 0.17], [4.36, 8.09, 8.43], [3.66, 0.9, 7.01], [7.69, 3.95, 5.67], [9.52, 9.61, 7.01], [8.07, 3.83, 1.79], [0.16, 3.89, 0.79], [1.88, 9.71, 1.41], [6.96, 5.27, 3.55], [9.11, 1.75, 6.87], [10.46, 0.38, 9.15], [3.91, 7.89, 3.03], [10.04, 5.08, 4.26], [7.45, 3.78, 8.69], [4.92, 3.67, 5.33], [4.64, 6.76, 5.38], [10.06, 5.69, 9.96], [6.37, 1.67, 6.89], [8.0, 0.13, 1.85], [10.52, 2.56, 3.83], [8.83, 5.81, 7.1], [8.97, 10.37, 4.64], [7.85, 1.88, 3.81], [7.55, 9.07, 10.59], [6.76, 9.19, 6.84], [4.78, 5.42, 7.54], [1.99, 5.74, 6.23], [2.08, 2.31, 2.28], [4.61, 2.68, 8.66], [6.23, 7.03, 1.92], [5.11, 2.06, 3.06], [4.99, 6.06, 10.39], [9.84, 7.71, 8.5], [9.9, 7.69, 5.26], [4.36, 4.85, 2.42], [10.33, 1.11, 1.09], [10.08, 9.02, 10.67], [3.08, 0.56, 4.28], [7.33, 7.47, 8.63], [10.01, 3.1, 9.03], [0.42, 6.95, 1.43], [6.54, 8.88, 3.41], [1.29, 8.39, 3.95], [1.85, 2.21, 9.01], [3.73, 9.03, 5.94], [1.66, 8.03, 9.92], [4.71, 10.2, 2.31], [2.46, 10.23, 8.72], [1.08, 0.3, 6.5], [3.3, 1.47, 0.26], [8.91, 7.28, 2.7], [1.55, 8.55, 6.98], [4.86, 8.67, 0.22], [5.41, 3.54, 0.34], [5.89, 0.16, 4.96], [2.67, 5.93, 9.07], [1.8, 5.64, 3.45], [0.7, 0.13, 3.68], [0.19, 3.57, 6.65], [7.14, 7.16, 5.26]], "Ta": [[3.51, 1.08, 9.1], [3.64, 7.47, 10.14]], "Zr": [[9.55, 0.92, 3.06], [7.83, 0.35, 6.37], [5.6, 8.67, 5.25], [0.07, 9.53, 5.3], [5.96, 5.17, 5.83], [1.2, 4.39, 5.09], [4.22, 4.55, 9.36], [1.2, 2.22, 0.39], [8.8, 0.12, 10.56], [6.24, 9.16, 9.06], [8.88, 3.93, 10.55]]}}, "density": {"method": "The volume that VASP's r²SCAN+rVV10 gave after the learned potential's quench.", "known_error": "It was 4% from the measured density (root mean square) in 45 oxide glasses and dense films.", "g_per_cm3": 7.13}, "thermal_conductivity": {"method": "Calculated by the harmonic theory of Allen and Feldman, in r²SCAN+rVV10 without spin, by our plane-wave PAW DFT code. That relaxed the cell's atoms again at its volume, to 0.003 eV/Å, and found its force constants by perturbation theory, at 500 eV and Γ. They were interpolated to 4×4×4 wavevectors, with the long-ranged forces of the Born charges. A mode's diffusivity sums its couplings to the others by the heat flux, and we gave that sum's delta function a Gaussian's standard deviation of 1.2 meV, which is four spacings of the lower half of the modes. The modes have Bose–Einstein statistics, and the structure is frozen at every temperature. Anharmonicity, the long free paths of sound waves, any electrons' heat and a film's interfaces are left out.", "known_error": "It usually reads low, and it failed its check on films. For about 55 bulk oxide glasses at room temperature, it gave a median 0.8 of the measured value, and 0.65 to 1.1 for eight in ten. About a quarter of those were measured as diffusivities, which we multiplied by our own heat capacities. For 19 oxide and nitride films the median was 0.8 too, but that range was 0.5 to 1.6, and it predicted the changes between one laboratory's films no better than assuming none. In–Zn and In–Ga–Zn oxides read 0.45 to 0.75, and no oxide of Hf or Zr could be checked. Other temperatures are nearly unchecked, and the cold values can be much lower still, as Si₃N₄'s was at 100 K.", "cautions": ["Some of these results are doubtful; see the notes after them."], "at_300_k_w_per_m_k": 0.859, "along_x_y_and_z_at_300_k_w_per_m_k": [0.87, 0.896, 0.81], "by_temperature_w_per_m_k": {"100 K": 0.398, "150 K": 0.567, "200 K": 0.696, "250 K": 0.791, "300 K": 0.859, "400 K": 0.944, "500 K": 0.992, "600 K": 1.02}, "notes_on_the_results": {"cautions": ["In this cell, some interpolated modes away from Γ are imaginary, and are left out."]}}, "dielectric_response": {"method": "Perturbation theory in r²SCAN+rVV10 by our DFT code, on a shifted 2×2×2 mesh, with the ions' part from the harmonic modes at Γ. One soft mode can dominate that part in a cell.", "known_error": "These weren't themselves checked against measurements. In 356 oxide cells both constants were a median 2% above those of a method in VASP, whose static constant erred by about 25% against measured oxides. That one was 1.6 to 1.8 times too high for five of nine films with much La or Zr, and only 0.4 to 0.6 of the four highest measured constants, those of Nb₂O₅, SrTa₂O₆, LaLuO₃ and a bismuth borate.", "electronic_dielectric_constant": 4.25, "static_dielectric_constant": 24.7, "mean_born_charges_e": {"Al": 3.02, "Hf": 5.03, "O": -2.44, "Ta": 6.01, "Zr": 5.02}}, "notes_on_the_results": {"remarks": ["1 of the 6 melts showed Bragg peaks at first, and ended amorphous only when cooled again, faster."]}, "run_times": ["r²SCAN+rVV10 relaxation, perturbation theory with a field and Allen–Feldman sums in our DFT code (100 atoms): 663 s on 16 vCPUs (AMD EPYC)."]}